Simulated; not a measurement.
{"formula": "Sc2Hf2Sn2C", "space_group": "I4/mmm", "property": "optical response and colour of a metal", "method": {"name": "r²SCAN", "program": "dft", "known_error": "In our tests on 21 metals, its reflectance near 633 nm missed the measured one by 4 percentage points in the median, but by 19 to 28 in copper, TiN and AuAl₂, and in an earlier test by 38 in VN."}, "notes": ["The spectrum is that of independent particles, without local fields or spin–orbit coupling. The free electrons' damping isn't calculated, but taken as 0.1 eV. The transitions between bands are smeared by 0.1 eV, and their lifetimes, which would smooth peaks and dips, are left out.", "A reflectance is a flat surface's at normal incidence, and the colour is that of its mirror reflection in daylight. They and ε are means over polarisations. The film is free-standing and has that mean ε, and the sunlight is AM1.5G. The sphere is far smaller than the wavelength, and a value for a range is a mean over photon energy. The dip is the lowest clear local minimum from 390 to 750 nm, and its place is only rough.", "These are the figures of the magnetic order that is given, and can change much with that order. The plasma energy and colour can be far off if the moments are false.", "The lowest plasmon is taken as the first energy at which ε₁ rises through zero with an ε₂ under 2, or under 5 if that zero is sharp. The strongest peak of energy loss can lie far higher. Over 8 eV ε₁ often grazes zero, so the plasmon can be many eV wide, and another zero could have counted. Its energy hasn't been tested against measurement."], "caution": "The crystal's structure or ground state is in some doubt; see the notes after the results.", "values": {"unscreened_plasma_energy_of_free_electrons_eV": 2.59, "least_unscreened_plasma_energy_over_polarisations_eV": 2.35, "polarisation_of_plasmon_and_onset": "across c", "lowest_plasmon_eV": 16.24, "interband_onset_eV": null, "reflectance_percent": {"450 nm": 44, "550 nm": 49, "633 nm": 45, "650 nm": 46}, "permittivity_at_633_nm": {"ε1": 6.9, "ε2": 16}, "dip_in_reflectance": {"wavelength_nm": 610, "reflectance_percent": 44}, "interband_ε2": {"0.5 eV": 23, "0.75 eV": 13, "1 eV": 18, "1.25 eV": 21, "1.5 eV": 19, "2 eV": 15, "3 eV": 13, "5 eV": 10}, "colour_CIELAB": {"L*": 75, "a*": -6, "b*": 4, "C*": 7}, "sunlight_absorbed_by_an_opaque_piece_percent": 52, "daylight_through_a_10_nm_film_percent": 25, "width_of_hyperbolic_range_eV": 0.0, "absorption_of_a_small_sphere_in_water_um2_per_um3": {"400 to 700 nm": 14, "700 to 1350 nm": 4.7}, "mean_interband_ε2_from_800_to_2500_nm": 18}, "structure": {"cell": {"a": 4.431, "c": 15.022}, "sites": [["Sc", "4e", 0, 0, 0.1552], ["Hf", "4c", 0, 0.5, 0], ["Sn", "4e", 0, 0, 0.3562], ["C", "2a", 0, 0, 0]], "relaxed_in": "r²SCAN", "starting_structure": "a calculated one from the Alexandria database"}, "ground_state": {"method": "r²SCAN", "program": "dft", "energy_above_hull_meV_per_atom": 80, "magnetic_order": "ferromagnetic", "kind_of_order_is_decided_in_this_method": false}, "notes_on_the_results": {"notes": ["The free electrons' plasma energy is 2.59 eV (2.7 across c and 2.4 along c). The plasmon is given for light polarised across c, where the crystal conducts best. That polarisation's ε₁ first rises through zero at 0.69 eV, but with an ε₂ of 19 that is too damped to count as a plasmon. The lowest zero that is sharp, or has little loss, is the plasmon at 16.24 eV.", "Up to 8 eV, the mean ε₂ of the transitions between bands has a local peak of 21 at 1.2 eV. For light polarised across c, the ε₂ of the transitions between bands is already over 1 at 0.3 eV, the lowest energy that is looked at, so no onset is given. A clear window, in which it stays under 1 just above the plasmon, is looked for only where the plasmon lies under 5 eV.", "The absorption of a small sphere of it in water has no strong, clear peak between 0.5 and 5 eV, but rises to 46 μm² per μm³ by 5 eV. The sphere's plasmon needs ε₁ near −3.5 and a small ε₂.", "From 4.92 eV to 5.55 eV, ε₁ is negative for one polarisation and positive for another, and that is the widest of several such stretches. But to count as hyperbolic it has to be larger in size than ε₂ in both, and no such range is 0.05 eV wide. Within that stretch it comes nearest at 5.45 eV, where ε is −2.8 + 9.2i across c and 4.9 + 14i along c.", "The remaining notes are on the crystal's structure and ground state.", "DFT often gives a metal weak moments that the real one lacks, so this one's may not be real."]}, "run_times": {"this_property": ["r²SCAN single point with independent-particle optics (7 atoms, 576 k-points, 117 bands, k·p interpolation between the k-points, spin-polarised): 3.4 min on 4 vCPUs (Intel Xeon)."]}}